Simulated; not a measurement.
{"material": "amorphous C₆₂H₂₁Si₁₇ at 2.788 g/cm³", "family": "covalent amorphous films", "design": {"base": "C", "second": "H", "second_percent": 21, "third": "Si", "third_percent": 17, "fourth": null, "fourth_percent": 0, "packing": 105}, "nominal_atomic_percent": {"C": 62.0, "H": 21.0, "Si": 17.0}, "method": "Learned potentials (NEPs) cooled 6 melts of about 115 atoms (starting temperature 4000 K) at 8.8 to 35 K/ps, at the design's density. Of several coolings of each, the amorphous one of lowest energy was annealed by the learned potential PET-MAD. The amorphous ones were 5 from NEP89. r²SCAN+rVV10 then relaxed each glass's atoms at 0 K. Springs hindered gas molecules from forming while it was hot, and where there is Si they also hinder any O from bonding to C or H. The density is an input. So fast a quench leaves far more dangling bonds than a real film has, and the composition may really crystallise or unmix. VASP then calculated the cells in r²SCAN+rVV10 at one k-point, without spin. A cell counts as relaxed if no force is over 0.15 eV/Å. A learned potential proposes how the ions follow a strain or a field, and directions in which it slides are pinned. That can leave one cell's modulus a fifth too high. The moduli are Voigt's averages, an upper bound. Neighbours are counted within 0.4 Å of the sum of their covalent radii but not across four-membered rings, and their means are over the atoms other than hydrogen. The mean bond length averages each kind of bond's median, and leaves out bonds to hydrogen. The formation energy is from the elements' crystals and molecules, whose runs had their own cutoff and k-meshes, with no correction. The electrons' responses are plain r²SCAN's. The spectrum is of independent electrons on a finer mesh, with the empty bands raised by HSE06's shift. The index is at 633 nm, from ε∞ in a finite field, with that spectrum's dispersion. A defect's absorption can pull a cell's index below √ε∞.", "check_against_measurements": {"summary": "Against measurements on deposited films, at their measured densities, this method's mean error, and its root-mean-square error in a change, were: Young's modulus 15% high and 31% (9 cases, and 4 with no value); index 31% high and 76% (10 cases, and 7 with no value); dielectric constant κ 4% low and 23% (13 cases, and 1 with no value). Over amorphous materials of all sorts, they were 1% high and 2% for 50 bond lengths, and 1% high and 13% for 53 coordination numbers. The index did no better than predicting no change. No formation energy or thermal conductivity was compared.", "properties": {"Young's modulus": {"bar": "missed, with an error in a change of 31%, against a bar of 22% and 143% for predicting no change", "least_change_taken_as_resolved": "37%"}, "dielectric constant κ": {"bar": "missed, with an error in a change of 23%, against a bar of 15% and 40% for predicting no change", "least_change_taken_as_resolved": "27%"}, "mean bond length": {"bar": "missed, with an error in a change of 2.7% among films, against a bar of 2% and 22% for predicting no change", "least_change_taken_as_resolved": "4%"}, "mean coordination number": {"bar": "missed, with an error in a change of 13% (15% among films), against a bar of 10% and 69% for predicting no change", "least_change_taken_as_resolved": "17%"}}, "failed": {"refractive index": "an error in a change of 76%, against a bar of 3.5% and 18% for predicting no change"}}, "caution": "Some of these results are doubtful; see the notes after them.", "density_g_per_cm3": {"mean": 2.788, "standard_error": 0.0, "cells": 5}, "youngs_modulus_gpa": {"mean": 314.706, "standard_error": 8.386, "cells": 5}, "mean_coordination": {"mean": 3.819, "standard_error": 0.038, "cells": 5}, "mean_bond_length_angstrom": {"mean": 1.703, "standard_error": 0.011, "cells": 5}, "formation_energy_ev_per_atom": {"mean": 0.414, "standard_error": 0.004, "cells": 5}, "pressure_gpa": {"mean": 15.359, "standard_error": 1.582, "cells": 5}, "reuss_lower_bound_on_youngs_modulus_gpa": 298.754, "neighbours": {"C": {"C": {"number": 2.652, "median_distance_angstrom": 1.505}, "H": {"number": 0.309, "median_distance_angstrom": 1.09}, "Si": {"number": 0.744, "median_distance_angstrom": 1.891}}, "H": {"C": {"number": 0.917, "median_distance_angstrom": 1.09}, "Si": {"number": 0.083, "median_distance_angstrom": 1.498}}, "Si": {"C": {"number": 2.704, "median_distance_angstrom": 1.891}, "H": {"number": 0.102, "median_distance_angstrom": 1.498}, "Si": {"number": 1.429, "median_distance_angstrom": 2.328}}}, "notes_on_the_results": {"remarks": ["1 of the 6 melts ended with crystallites or stacked layers, and is left out.", "Cell 1 gave no response to a field. The electrons didn't reach self-consistency.", "Cell 3 gave no response to a field. Its ε∞ was very uneven or far too large, as a level in the gap can make it, and is left out.", "Cell 4 gave no response to a field. The electrons didn't reach self-consistency.", "HSE06's highest filled and lowest empty levels at Γ, which may be a defect's, lie 0.45, 0.43, 0.35 eV apart in the cells. It puts the six levels on each side of the gap 0.52 eV further apart, on average, than r²SCAN does."]}, "run_times": ["melt and quenches on learned NEPs in LAMMPS, and an anneal on PET-MAD-S 1.6, 6 runs (113 to 116 atoms): 5,766 to 6,343 s each on 4 vCPUs (AMD EPYC).", "r²SCAN+rVV10 relaxation in VASP, 5 runs (113 to 116 atoms): 268 to 409 s each on 16 vCPUs (AMD EPYC, Intel Xeon).", "r²SCAN response to a field in VASP, with no result, 2 runs: 2,161 to 3,716 s each on 16 vCPUs (AMD EPYC, Intel Xeon).", "r²SCAN+rVV10 elastic constants in VASP, 5 runs (113 to 116 atoms): 430 to 692 s each on 16 vCPUs (AMD EPYC, Intel Xeon).", "HSE06 levels in VASP, 3 runs (113 to 116 atoms): 42 to 98 s each on 16 vCPUs (AMD EPYC, Intel Xeon).", "r²SCAN optical spectrum in VASP, 3 runs (113 to 116 atoms): 283 to 365 s each on 16 vCPUs (AMD EPYC).", "r²SCAN response to a field in VASP (116 atoms): 727 s on 16 vCPUs (Intel Xeon).", "r²SCAN+rVV10 force constants in VASP (116 atoms): 346 s on 16 vCPUs (Intel Xeon)."]}